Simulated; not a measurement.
{"formula": "BaY2Se4", "space_group": "Cmcm", "property": "spin–orbit splittings at the band edges", "method": {"name": "r²SCAN with spin–orbit coupling", "program": "dft", "known_error": "In our tests on 11 semiconductors with no atom heavier than tellurium, r²SCAN's split-off energies were typically 5% under the measured ones (in Carrier and Wei, arXiv:cond-mat/0403409), while its gaps are usually too narrow, and its spin splittings have had only one test against measurement (Sakano et al., arXiv:1205.3005)."}, "notes": ["The bands, and so the gap, were made self-consistent with spin–orbit coupling, with no atom moved.", "The crystal has an inversion, which with time reversal keeps every level twofold, so no band's spins are split.", "Coordinates of k are in the reciprocal axes of the conventional cell.", "The remaining notes are on the crystal's structure and ground state.", "The gap in r²SCAN+rVV10 is typically 20 to 30% too narrow, by our tests."], "caution": "Some of these results are doubtful; see the notes after them.", "structure": {"cell": {"a": 4.185, "b": 13.632, "c": 14.139}, "sites": [["Ba", "4c", 0, 0.1102, 0.25], ["Y", "8f", 0, 0.3651, 0.0666], ["Se", "4a", 0, 0, 0], ["Se", "4c", 0, 0.4352, 0.25], ["Se", "8f", 0, 0.2681, 0.6124]], "relaxed_in": "r²SCAN+rVV10", "starting_structure": "a calculated one from the Alexandria database"}, "values": {"r²SCAN_gap_without_the_coupling_eV": 1.36, "r²SCAN_gap_with_the_coupling_eV": 1.24, "valence_top_at": "Γ", "conduction_bottom_at": "zone-boundary point k = (0, 1, 0)", "valence_spin_splitting_meV": 0, "valence_spin_splitting_coefficient_α_eV_Å": 0, "conduction_spin_splitting_meV": 0, "conduction_spin_splitting_coefficient_α_eV_Å": 0}, "ground_state": {"method": "r²SCAN+rVV10", "program": "dft", "energy_above_hull_meV_per_atom": 27, "magnetic_order": "none"}, "notes_on_the_results": {"notes": ["Without the coupling, the valence edge at Γ has three levels within 185 meV. With it, the second pair of levels there lies 88 meV lower than the first, and the third 431 meV lower. The closest fit to one threefold level has a split-off energy of 350 meV. That doesn't count as a value, since without the coupling another level lies only 214 meV beyond them, and may be among those pairs.", "Without the coupling, the conduction edge isn't a threefold level that lies clear of the other bands, so it gets no split-off energy.", "The remaining notes are on the crystal's structure and ground state.", "The crystal lies 27 meV per atom above another structure of this formula, one from the Materials Project in space group Pnma."]}, "run_times": {"this_property": ["r²SCAN single point, 2 runs (14 atoms): 12 s (24 k-points) and 26 s (96 k-points) on 4 vCPUs (AMD EPYC).", "r²SCAN single point with band energies (14 atoms, 24 k-points, bands at 60 k-points): 11 s on 16 vCPUs (AMD EPYC).", "r²SCAN single point with band energies, 2 runs (14 atoms, 24 k-points): 17 s (bands at 10 k-points) and 19 s (bands at 9 k-points) on 4 vCPUs (AMD EPYC).", "r²SCAN+SOC single point with band energies (14 atoms, 24 k-points, with a search for the band edges over many further k-points): 24 s on 16 vCPUs (AMD EPYC).", "Together these used 14 vCPU-minutes."]}}